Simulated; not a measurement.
{"material": "amorphous Si₃₃Se₆₇", "family": "infrared chalcogenide glasses", "design": {"base": "Se", "second": "Si", "second_percent": 33, "third": null, "third_percent": 0, "fourth": null, "fourth_percent": 0}, "nominal_atomic_percent": {"Se": 67.0, "Si": 33.0}, "method": "One cell of this glass, which learned potentials quenched from the melt and DFT then relaxed. One cell's values scatter about the glass's. The melts were cooled under a load, which was chosen to bring six trial glasses near their measured densities. So fast a quench leaves more disorder than a real glass has, and the composition may really crystallise or unmix. VASP then calculated the cells in r²SCAN+rVV10 at one k-point, without spin. A cell counts as relaxed if no force is over 0.15 eV/Å. A learned potential proposes how the ions follow a strain or a field, and directions in which it slides are pinned. That can leave one cell's modulus a fifth too high. The moduli are Voigt's averages, an upper bound. Neighbours are counted within 0.4 Å of the sum of their covalent radii but not across four-membered rings, and their means are over the atoms. The mean bond length averages each kind of bond's median. The formation energy is from the elements' crystals and molecules, whose runs had their own cutoff and k-meshes, with no correction. The electrons' responses are plain r²SCAN's. The spectrum is of independent electrons on a finer mesh, with the empty bands raised by HSE06's shift. Tauc's line is fitted where α is 100,000 to 400,000 per cm. The index is at 1550 nm, from that spectrum alone. The index leaves out the defects' absorption, below the Tauc gap or under 0.25 eV in r²SCAN. A nearly gapless cell's index can be a fifth from the others'.", "check_against_measurements": {"summary": "Against measurements on chalcogenide films and glasses, this method's mean error, and its root-mean-square error in a change, were: density 3% low and 4% (32 cases, and 1 with no value); Young's modulus 14% low and 20% (32 cases); index 7% high and 11% (18 cases); dielectric constant κ 4% high and 24% (8 cases, and 2 with no value); Tauc gap 22% low and 29% (27 cases). Over amorphous materials of all sorts, they were 1% high and 2% for 50 bond lengths, and 1% high and 13% for 53 coordination numbers. Between like materials the Tauc gap did no better than predicting no change. There were too few cases to judge dielectric constant κ. No formation energy or thermal conductivity was compared.", "properties": {"density": {"bar": "met", "least_change_taken_as_resolved": "10%"}, "Young's modulus": {"bar": "missed, with an error in a change of 20%, against a bar of 13% and 44% for predicting no change", "least_change_taken_as_resolved": "22%"}, "refractive index": {"bar": "missed, with an error in a change of 11%, against a bar of 3.5% and 22% for predicting no change", "least_change_taken_as_resolved": "13%"}, "mean bond length": {"bar": "missed, with an error in a change of 2.7% among films, against a bar of 2% and 22% for predicting no change", "least_change_taken_as_resolved": "4%"}, "mean coordination number": {"bar": "missed, with an error in a change of 13% (15% among films), against a bar of 10% and 69% for predicting no change", "least_change_taken_as_resolved": "17%"}}, "failed": {"Tauc gap, between like materials": "an error in a change of 29%, against a bar of 9% and 24% for predicting no change"}}, "atoms_in_the_cell": {"Se": 67, "Si": 33}, "density_g_per_cm3": 3.299, "mean_coordination": 2.66, "mean_bond_length_angstrom": 2.297, "formation_energy_ev_per_atom": -0.374, "static_dielectric_constant": 5.81, "refractive_index": 2.115, "tauc_gap_ev": 2.546, "electronic_dielectric_constant": 4.582, "hse06_gap_between_levels_at_gamma_ev": 2.618, "failures": ["It gave no elastic constants. They came out unstable, which this method's noise can cause."], "structure_from_the_learned_potential": {"cubic_cell_side_angstrom": 14.495, "positions_angstrom": {"Se": [[1.481, 3.639, 10.315], [1.9, 9.989, 6.384], [3.404, 12.4, 3.659], [8.677, 8.936, 1.141], [4.092, 7.17, 7.205], [11.017, 10.584, 13.577], [5.665, 4.891, 5.226], [9.715, 9.849, 8.732], [5.643, 8.593, 9.863], [7.664, 1.435, 0.527], [4.13, 12.681, 7.257], [9.636, 12.297, 5.142], [7.511, 5.027, 12.804], [7.85, 6.941, 7.241], [10.216, 4.081, 7.124], [6.79, 10.169, 6.548], [4.164, 0.696, 9.271], [8.35, 1.482, 11.741], [4.556, 1.742, 11.393], [11.945, 10.331, 2.478], [4.406, 5.482, 11.775], [12.435, 12.77, 10.702], [0.96, 13.821, 5.903], [6.794, 10.313, 12.77], [14.005, 3.834, 6.894], [2.549, 0.09, 0.294], [6.521, 4.998, 1.368], [6.938, 12.38, 9.519], [13.437, 5.918, 9.995], [11.553, 1.132, 5.845], [13.005, 11.298, 5.717], [10.13, 13.052, 11.151], [7.106, 14.353, 4.082], [0.378, 6.922, 4.73], [4.74, 2.104, 2.915], [12.7, 14.033, 3.312], [8.216, 8.588, 11.947], [4.151, 10.071, 0.683], [0.171, 0.946, 11.981], [9.282, 12.805, 1.395], [13.265, 8.783, 7.684], [6.756, 10.768, 3.235], [13.407, 9.155, 11.397], [6.856, 4.054, 9.284], [0.321, 11.857, 13.373], [10.19, 8.62, 5.089], [2.747, 6.57, 1.632], [0.788, 11.778, 9.147], [1.674, 3.776, 3.8], [10.3, 3.918, 0.484], [11.142, 6.974, 13.357], [4.601, 8.641, 4.02], [1.095, 6.53, 12.974], [12.305, 4.309, 3.854], [2.015, 8.191, 9.703], [3.895, 11.731, 11.107], [10.383, 4.443, 11.006], [3.207, 4.01, 8.741], [8.604, 0.615, 8.125], [10.286, 7.679, 9.524], [11.858, 14.036, 14.167], [5.589, 13.357, 0.721], [11.665, 1.584, 9.556], [2.545, 3.399, 14.003], [8.432, 3.227, 3.66], [14.033, 2.146, 1.09], [1.012, 9.551, 2.55]], "Si": [[2.242, 5.968, 3.803], [1.374, 11.809, 2.71], [14.244, 12.649, 4.308], [9.771, 5.151, 13.105], [8.252, 3.478, 1.397], [12.006, 3.357, 5.89], [0.794, 9.613, 8.353], [13.457, 13.555, 12.622], [5.915, 10.716, 10.715], [0.9, 13.07, 0.736], [6.256, 0.59, 2.101], [1.886, 12.128, 7.175], [4.172, 6.612, 4.983], [10.127, 10.701, 1.157], [8.229, 3.674, 11.096], [1.077, 1.64, 13.991], [14.343, 4.704, 4.827], [11.127, 10.66, 4.567], [2.295, 4.74, 12.174], [10.428, 1.86, 7.662], [6.058, 8.302, 7.624], [4.842, 3.749, 10.34], [8.747, 8.997, 6.833], [12.517, 7.96, 9.656], [9.722, 8.72, 13.623], [3.138, 8.734, 2.255], [9.718, 0.591, 10.144], [4.964, 11.673, 2.129], [0.334, 7.406, 11.026], [8.205, 12.514, 3.37], [13.509, 14.425, 1.222], [6.245, 3.836, 3.305], [4.742, 13.023, 9.444]]}}, "structure_relaxed_by_dft": {"cubic_cell_side_angstrom": 14.627, "positions_angstrom": {"Se": [[1.524, 3.654, 10.381], [1.908, 10.076, 6.462], [3.375, 12.486, 3.691], [8.696, 9.056, 1.207], [4.22, 7.211, 7.23], [11.024, 10.609, 13.682], [5.849, 5.062, 5.121], [9.793, 10.007, 8.835], [5.681, 8.648, 9.929], [7.694, 1.388, 0.462], [4.067, 12.905, 7.33], [9.7, 12.417, 5.106], [7.581, 5.072, 12.842], [8.019, 7.024, 7.395], [10.424, 4.073, 7.247], [6.87, 10.199, 6.592], [4.182, 0.654, 9.429], [8.506, 1.529, 11.872], [4.656, 1.744, 11.524], [11.995, 10.475, 2.467], [4.461, 5.464, 11.882], [12.53, 12.856, 10.879], [0.949, 13.89, 5.947], [6.817, 10.439, 12.825], [14.238, 3.803, 6.985], [2.533, 0.114, 0.328], [6.57, 4.959, 1.228], [6.958, 12.449, 9.534], [13.515, 6.017, 10.104], [11.765, 1.114, 5.998], [13.094, 11.398, 5.705], [10.239, 13.192, 11.328], [7.236, 14.537, 4.051], [0.476, 6.951, 4.953], [4.826, 2.137, 2.952], [12.863, 14.239, 3.359], [8.115, 8.549, 12.198], [4.172, 10.165, 0.713], [0.167, 0.92, 12.098], [9.302, 12.902, 1.352], [13.361, 8.927, 7.789], [6.733, 10.946, 3.32], [13.614, 9.242, 11.519], [6.901, 4.054, 9.352], [0.306, 11.984, 13.557], [10.315, 8.738, 5.181], [2.696, 6.709, 1.706], [0.779, 11.855, 9.23], [1.745, 3.852, 3.858], [10.355, 3.834, 0.334], [11.122, 7.027, 13.52], [4.523, 8.816, 4.122], [1.156, 6.58, 13.024], [12.508, 4.333, 3.979], [2.024, 8.213, 9.707], [3.931, 11.774, 11.151], [10.426, 4.548, 11.008], [3.27, 4.022, 8.835], [8.771, 0.643, 8.262], [10.408, 7.887, 9.698], [11.975, 14.128, 14.334], [5.58, 13.491, 0.747], [11.836, 1.558, 9.727], [2.508, 3.423, 14.086], [8.533, 3.289, 3.55], [14.136, 2.159, 1.058], [0.989, 9.694, 2.577]], "Si": [[2.294, 6.057, 3.89], [1.338, 11.952, 2.739], [14.34, 12.771, 4.335], [9.84, 5.17, 13.148], [8.31, 3.441, 1.279], [12.216, 3.35, 6.007], [0.793, 9.685, 8.427], [13.575, 13.682, 12.782], [5.959, 10.781, 10.747], [0.895, 13.219, 0.764], [6.309, 0.602, 2.095], [1.871, 12.218, 7.253], [4.26, 6.708, 4.981], [10.164, 10.803, 1.144], [8.299, 3.698, 11.151], [1.062, 1.642, 14.1], [14.554, 4.732, 4.942], [11.198, 10.776, 4.571], [2.327, 4.765, 12.242], [10.628, 1.851, 7.809], [6.173, 8.342, 7.701], [4.899, 3.727, 10.439], [8.863, 9.096, 6.932], [12.65, 8.094, 9.769], [9.687, 8.764, 13.799], [3.121, 8.879, 2.31], [9.865, 0.6, 10.292], [4.953, 11.8, 2.146], [0.365, 7.465, 11.087], [8.246, 12.642, 3.344], [13.633, 14.566, 1.241], [6.335, 3.892, 3.231], [4.764, 13.108, 9.515]]}}, "run_times": ["melt and quench on a learned NEP in LAMMPS, and an anneal on PET-MAD-S 1.6, 6 runs (100 atoms): 668 to 1,056 s each on 4 vCPUs (AMD EPYC, Intel Xeon).", "r²SCAN+rVV10 relaxation in VASP, 6 runs (100 atoms): 309 to 1,628 s each on 16 vCPUs (AMD EPYC, Intel Xeon).", "r²SCAN response to a field in VASP, 4 runs (100 atoms): 985 to 1,423 s each on 16 vCPUs (AMD EPYC, Intel Xeon).", "r²SCAN+rVV10 force constants in VASP, 4 runs (100 atoms): 311 to 837 s each on 16 vCPUs (AMD EPYC, Intel Xeon).", "r²SCAN+rVV10 elastic constants in VASP, 4 runs (100 atoms): 772 to 1,144 s each on 16 vCPUs (Intel Xeon).", "HSE06 levels in VASP, 4 runs (100 atoms): 134 to 323 s each on 16 vCPUs (AMD EPYC, Intel Xeon).", "r²SCAN optical spectrum in VASP, 4 runs (100 atoms): 354 to 508 s each on 16 vCPUs (Intel Xeon).", "r²SCAN+rVV10 elastic constants in VASP, with no result, 2 runs: 882 to 1,124 s each on 16 vCPUs (AMD EPYC, Intel Xeon)."]}